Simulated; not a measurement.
{"formula": "FeAl2O4", "space_group": "Fd-3m", "property": "relaxed structure and ground state", "method": {"name": "PBEsol", "program": "VASP 6.6.1", "in_general": "The crystal is relaxed with density functional theory in VASP, a plane-wave PAW code, using PBEsol, a GGA functional, with spin. DFT starts from a learned potential's guess (PET-MAD or PET-OMat) where that lies near the starting structure, and from the starting structure too where the guess goes far. A few collinear magnetic orders are tried wherever a moment survives, and the relaxation keeps the starting symmetry unless such an order lowers it. All this is at 0 K, for perfectly ordered crystals, without zero-point energy, spin–orbit coupling, a Hubbard U or long-range dispersion forces. VASP gives the energies, forces and stresses, and our own optimiser moves the atoms and the cell, with the stress corrected for the finite cutoff.", "caveats": ["The ground state's runs didn't search the filling of the open d or f shell, so a state of lower energy, perhaps with a gap, may have been missed."]}, "caution": "Some of these results are doubtful; see the notes after them.", "values": {"volume_Å3_per_atom": 9.6, "density_g_per_cm3": 4.29, "formation_energy_eV_per_atom": -2.442, "band_gap_eV": 0.0, "magnetic_order": "antiferromagnetic", "net_spin_moment_μB_per_formula_unit": 0.0, "largest_atomic_spin_moment_μB": 3.11}, "structure": {"origin_choice": 2, "cell": {"a": 8.131}, "sites": [["Fe", "8a", 0.125, 0.125, 0.125], ["Al", "16d", 0.5, 0.5, 0.5], ["O", "32e", 0.2646, 0.2646, 0.2646]], "relaxed_in": "PBEsol", "starting_structure": "a calculated one from the Materials Project", "before_relaxation": {"space_group": "Fd-3m", "origin_choice": 2, "cell": {"a": 8.127}, "sites": [["Fe", "8a", 0.125, 0.125, 0.125], ["Al", "16d", 0.5, 0.5, 0.5], ["O", "32e", 0.2652, 0.2652, 0.2652]]}}, "notes_on_the_results": {"notes": ["Relaxed FeAl₂O₄: space group Fd-3m, 14 atoms in the primitive cell, 9.60 Å³ per atom, 4.29 g/cm³", "Neighbours: Fe has 4 O at 1.97 Å [FeO₄ tetrahedron]. Al has 6 O at 1.92 Å [AlO₆ octahedron, angles 83 to 97°]. O has 3 Al at 1.92 Å and 1 Fe at 1.97 Å. The shortest Al–Al distance is 2.87 Å, Fe–Al 3.37 Å and Fe–Fe 3.52 Å.", "Formation energy: −2.442 eV per atom, from hcp Fe (space group P6_3/mmc, antiferromagnetic in PBEsol, unlike the real metal; PBEsol puts this form 36 meV per atom lower than bcc Fe), fcc Al (space group Fm-3m) and O₂ molecules.", "Magnetism: antiferromagnetic, with no net moment. Spins are opposed in all of the Fe–Fe pairs at 3.52 Å. The spins form alternating (100) layers, 2.0 Å apart. The moments within atomic spheres, whose radii are about 0.4 of each atom's shortest bond and so grow with it, are Fe ±3.11, O ±0.07 μB.", "This is the lowest state found from 14 collinear starts. On the structure relaxed from parallel spins, rougher runs with fewer k-points give the states these energies in meV per Fe, by the share of Fe–Fe pairs that are opposed: this order (all at 3.52 Å), −37; 3/4 at 3.52 Å, −21; half at 3.52 Å, −0.9; 1/4 at 3.52 Å, −0.8; parallel, 0. With the full k-points, and relaxed only where that promised a gain, this state lies 36 meV per Fe below parallel spins. Relaxing this order promised next to no gain, so its structure is the one to which the parallel start relaxed. The list leaves out the state without moments, which lies at +1971.", "The Fe ions lie on a symmetry axis with their d level partly filled. Uniform strains that split it led to no clearly lower state, but no run started from a Jahn–Teller distortion that alternates from ion to ion. So PBEsol could have missed a gap that needs such a distortion, or an order of the orbitals or charges.", "Band gap (PBEsol): none, so it is a metal. The density of states at the Fermi level, averaged over about 0.1 eV, is 1.13 per eV per atom."]}, "run_times": {"this_calculation": ["VASP, PBEsol single point, 21 runs (14 atoms): from 20 s (5×5×5 k-mesh, light settings) to 98 s (7×7×7 k-mesh, spin-polarised) on 16 vCPUs, summing to 16 min.", "VASP, PBEsol single point, 3 runs (28 atoms, 64 k-points, spin-polarised, light settings): 70 s to 2.2 min each on 32 vCPUs, summing to 4.7 min.", "The learned potential PET-OMat, finite-difference Hessian to precondition DFT's relaxation (14 atoms): 11 s on 4 vCPUs (Intel Xeon).", "VASP, PBEsol relaxation (14 atoms, 5×5×5 k-mesh, spin-polarised, 4 steps): 2.6 min on 16 vCPUs (AMD EPYC).", "VASP, PBEsol single point with band energies (14 atoms, 7×7×7 k-mesh, bands at 47 k-points, spin-polarised): 2.4 min on 16 vCPUs (Intel Xeon).", "Together these used 8.2 vCPU-hours."]}}